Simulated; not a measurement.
{"formula": "Sm3NiAlS7", "space_group": "P6_3", "property": "band gap", "method": {"name": "HSE06, without phonons or spin–orbit coupling", "program": "our DFT code", "known_error": "In our tests on 44 magnetic insulators of 3d metals, HSE06 missed the measured gap, mostly an edge of absorption, by 0.7 eV on average, and was usually too wide."}, "notes": ["HSE06's band edges were sought on its k-mesh, at points where the ground state's bands lie at or near their edges, and where its own levels pointed to a narrower gap. So a place that symmetry doesn't fix is usually taken from those bands, and is only rough.", "Real 4f levels can lie within the gap, and absorb light below it.", "HSE06 can open a false gap in a magnetic chalcogenide, pnictide or intermetallic compound of V, Cr, Fe, Co or Ni that is really a metal, or make a real gap far too wide: in one of our tests three times the measured one.", "Excitations within a partly filled d shell can absorb light far below this gap.", "Coordinates of k are in the reciprocal axes of the conventional cell.", "The remaining notes are on the crystal's structure and ground state.", "Sm is calculated as trivalent, with its 4f electrons held in the core, so their moment and levels are left out. Its PAW file is pslibrary's, regenerated with an added f projector that was set by agreement with VASP.", "Sm's empty 4f level may really lie below the conduction band, and narrow the gap.", "r²SCAN can choose the wrong magnetic order, or give one to a crystal that really has none."], "values": {"band_gap_eV": 2.91, "gap_type": "indirect", "valence_top_at": "near k = (0.2, 0.03, 0.34)", "conduction_bottom_at": "L", "least_direct_gap_eV": 3.01, "least_direct_gap_at": "near k = (0.2, 0.07, 0.29)"}, "structure": {"cell": {"a": 9.74, "c": 6.185}, "sites": [["Sm", "6c", 0.1554, 0.3763, 0], ["Ni", "2a", 0, 0, 0.3268], ["Al", "2b", "1/3", "2/3", 0.4242], ["S", "2b", "1/3", "2/3", 0.784], ["S", "6c", 0.0976, 0.2287, 0.5879], ["S", "6c", 0.0922, 0.5691, 0.276]], "relaxed_in": "r²SCAN", "starting_structure": "a calculated one from the Materials Project"}, "ground_state": {"method": "r²SCAN", "program": "our DFT code", "energy_above_hull_meV_per_atom": 0, "band_gap_eV": 1.63, "magnetic_order_without_4f_moments": "antiferromagnetic"}, "notes_on_the_results": {"notes": ["At their nearest, the two edges' k-points lie 0.27 Å⁻¹ apart."]}, "run_times": {"this_property": ["Our DFT code, HSE06 single point with band energies (24 atoms, 36 k-points, bands at 4 k-points, spin-polarised): 21 min on 16 vCPUs (AMD EPYC)."]}}